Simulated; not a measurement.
{"formula": "Li8PbO6", "space_group": "R-3", "property": "point defect", "of": {"defect": "Sb on Pb's site"}, "method": {"name": "DD-RSH-CAM supercell at one k-point, with the atoms held where r²SCAN left them after a search in PBEsol, and corrected for its size", "program": "VASP 6.6.1, with our DFT code for the band gap and the permittivities, and pydefect 0.10.1 for the correction", "known_error": "Seventeen donors' levels were 0.19 eV from measured ones on average, but the six deeper than 0.1 eV were 0.4 off and the worst 1.7."}, "notes": ["Charges from +1 to −1 were calculated, in a supercell of 90 atoms whose images lie 9.9 Å apart. There, at one mean-value k-point, away from Γ, VASP relaxed ten defect structures with PBEsol, and then, with r²SCAN, the best at each charge that the defect held. A relaxation stops, often at its first step in the second functional, once it is predicted to gain under 4 meV more in the first or 8 meV in the second, and that gain is counted. One that runs out of steps may have up to 50 meV left. The size correction (after Kumagai and Oba) uses a static permittivity of 11.9 to 12.2 by axis.", "Only the nearest neighbours are listed, so longer bonds may be left out.", "In our tests on nine oxides of Zn, Cd or main-group metals, DD-RSH-CAM's gap was always wider than the measured one, by 0.7 eV on average. So this gap may be too wide, and levels may lie nearer one edge or both than is given.", "The remaining notes are on the crystal's structure and ground state.", "The gap in r²SCAN is typically 20 to 30% too narrow, by our tests."], "caution": "Some of these results are doubtful; see the notes after them.", "values": {"host_band_gap_eV": 5.85, "stable_charges": [1, -1], "further_charges_may_be_stable": true, "transition_levels": [{"charges": "+1/-1", "above_valence_band_eV": 4.82, "below_conduction_band_eV": 1.03}]}, "structure": {"cell": {"a": 5.521, "c": 15.626}, "sites": [["Li", "6c", 0, 0, 0.3491], ["Li", "18f", 0.0199, 0.3712, 0.8787], ["Pb", "3a", 0, 0, 0], ["O", "18f", 0.0083, 0.3559, 0.7507]], "relaxed_in": "r²SCAN", "starting_structure": "a measured one from the Crystallography Open Database"}, "ground_state": {"method": "r²SCAN", "program": "our DFT code", "energy_above_hull_meV_per_atom": 0, "magnetic_order": "none"}, "notes_on_the_results": {"notes": ["VASP then ran DD-RSH-CAM on four of the defect's structures and on the perfect cell, with the atoms held. Those are the states that were stable in r²SCAN or might become so, and the hybrid hasn't tested any other charge. The valence-band top is the perfect cell's highest level, moved by r²SCAN's step from its k-point to the true top, and the gap of 5.9 eV is DD-RSH-CAM's by our DFT code. These values leave out spin–orbit coupling, which widens the ground state's gap by 0.02 eV. DD-RSH-CAM's share of exact exchange falls from 100% at short range to 29% at long range, which is the inverse of the crystal's electronic permittivity, and is half way between at 0.4 Å.", "As the Fermi level rises through the gap, the defect's charge goes from +1 to −1. (+1/−1) lies 4.82 eV above the valence-band top and 1.03 eV below the conduction-band bottom. It takes more than one electron at once (negative U), and there the charge 0 lies 0.10 eV higher.", "Counting from the valence-band top, the study from r²SCAN's energies, in HSE06's gap of 4.1 eV, has (+1/0) at 3.15 eV. That puts (+1/0) 0.94 eV below HSE06's conduction-band bottom. That study's energy at a charge of 0 isn't plain r²SCAN's, whose self-interaction tends to spread a carrier. The trapped electron's energy is taken from its orbital, as calculated in the same structure without that carrier. Not all of that study's levels are settled.", "At a charge of +1, it has 6 O at 2.03 Å, where Pb had 6 O at 2.19 Å. At a charge of −1, it has 6 O at 2.00 to 2.03 Å, where Pb had 6 O at 2.19 Å.", "With self-interaction taken out, the study in r²SCAN traps an electron 0.94 eV from the conduction-band bottom, at a charge of 0. Methods can differ by half an eV or more on such a carrier, even on one structure.", "No starting structure put a second electron into the first one's distortion, so a state with two may lie lower than any here, which would deepen its level or add one."]}, "run_times": {"this_property": ["Our DFT code, r²SCAN DFPT permittivity and Born charges with their ground state (15 atoms, 4×4×4 k-mesh, further k-points of its own for the field's response): 8 s on 16 vCPUs (AMD EPYC).", "Our DFT code, RPA@r²SCAN dielectric matrix at one q-point with its ground state (15 atoms, 4 k-points, 1,234 empty bands, 150 eV screening cutoff): 16 s on 16 vCPUs (Intel Xeon).", "Our DFT code, DD-RSH-CAM single point (15 atoms, 50 k-points): 21 s on 16 vCPUs (AMD EPYC).", "Our DFT code, DD-RSH-CAM's screened stand-in single point with band energies (15 atoms, 50 k-points, bands at 2 k-points): 34 s on 16 vCPUs (AMD EPYC).", "Our DFT code, r²SCAN single point (15 atoms, 4×4×4 k-mesh): 6 s on 4 vCPUs (AMD EPYC).", "Our DFT code, HSE06 single point with band energies (15 atoms, 50 k-points, bands at 2 k-points): 29 s on 16 vCPUs (AMD EPYC).", "Our DFT code, r²SCAN single point with band energies (15 atoms, 196 k-points, bands at 4 k-points): 7 s on 4 vCPUs (AMD EPYC).", "Our DFT code, r²SCAN DFPT Γ-point phonons, permittivity and Born charges with their ground state (15 atoms, 4×4×4 k-mesh, further k-points of its own for the field's response): 15 s on 16 vCPUs (AMD EPYC).", "pydefect, finite-size charge corrections, 16 runs: 2 to 4 s each on 4 vCPUs, summing to 44 s.", "Its runs, timed or not, include those on the perfect crystal, and the semilocal search for the defect's structures."]}}